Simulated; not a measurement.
{"formula": "KIn(TeO3)2", "space_group": "Pnma", "property": "relaxed structure and ground state", "method": {"name": "HSEsol", "program": "dft", "in_general": "The crystal is relaxed with density functional theory in a plane-wave PAW code, using HSEsol, a hybrid of PBEsol with a quarter of exact exchange at short range, with spin. DFT starts from a learned potential's guess (PET-MAD or PET-OMat) where that lies near the starting structure, and from the starting structure too where the guess goes far. A few collinear magnetic orders are tried wherever a moment survives, and the relaxation keeps the starting symmetry unless such an order lowers it. All this is at 0 K, for perfectly ordered crystals, without zero-point energy, spin–orbit coupling, a Hubbard U or long-range dispersion forces. Here r²SCAN relaxes each crystal first and searches its magnetic orders. HSEsol then relaxes it again on a coarser k-mesh, and its energy is corrected to the usual mesh by the change that r²SCAN shows between the two. In HSE06, where we tested it, that leaves an error of about 2 meV per atom in an insulator, and up to 20 in a metal. Where both functionals give a crystal no moments and a gap of over 0.15 eV, and r²SCAN shows that the coarser mesh displaces its structure, that is corrected in the same way.", "caveats": ["HSEsol keeps HSE06's screening length, which HSE06's authors chose partly by its agreement with 13 solids' measured band gaps, and this crystal may have been among them."]}, "values": {"volume_Å3_per_atom": 15.74, "density_g_per_cm3": 5.33, "formation_energy_eV_per_atom": -1.395, "band_gap_eV": 4.01, "least_direct_gap_eV": 4.01, "magnetic_order": "none"}, "structure": {"cell": {"a": 13.193, "b": 5.809, "c": 8.217}, "sites": [["K", "4c", 0.1292, 0.25, 0.003], ["In", "4c", 0.4075, 0.25, 0.7883], ["Te", "4c", 0.1964, 0.25, 0.5133], ["Te", "4c", 0.4244, 0.25, 0.2134], ["O", "4c", 0.3359, 0.25, 0.5526], ["O", "4c", 0.4893, 0.25, 0.0127], ["O", "8d", 0.0065, 0.5078, 0.8067], ["O", "8d", 0.2007, 0.0051, 0.3689]], "relaxed_in": "HSEsol", "starting_structure": "a measured one from the Crystallography Open Database", "before_relaxation": {"space_group": "Pnma", "cell": {"a": 13.304, "b": 5.834, "c": 8.251}, "sites": [["K", "4c", 0.1306, 0.25, 0.005], ["In", "4c", 0.4074, 0.25, 0.7878], ["Te", "4c", 0.1974, 0.25, 0.5109], ["Te", "4c", 0.4248, 0.25, 0.214], ["O", "4c", 0.3361, 0.25, 0.5518], ["O", "4c", 0.4877, 0.25, 0.0118], ["O", "8d", 0.006, 0.5072, 0.8063], ["O", "8d", 0.2014, 0.0056, 0.3662]]}}, "measured": ["Measured at 298 K: a = 13.304 Å, b = 5.834 Å and c = 8.251 Å (Bae et al., Inorganic Chemistry, 2014; COD 4341255). The relaxed volume is 1.7% smaller. In the measured cell, the relaxed fractional coordinates put every atom within 0.03 Å of its measured place."], "notes_on_the_results": {"notes": ["Relaxed KIn(TeO₃)₂: space group Pnma, 40 atoms in the primitive cell, 15.74 Å³ per atom, 5.33 g/cm³", "Neighbours: K has 10 O (8 at 2.73 to 2.97 and 2 at 3.46 Å) [1 more O at 3.90 Å]. In has 6 O (3 at 2.14 and 3 at 2.16 Å) [InO₆ octahedron, angles 87 to 94°]. Te1 and Te2 have 3 O at 1.84 to 1.87 Å [TeO₃ trigonal pyramid]. O1 and O3 have 1 Te at 1.84 to 1.87 Å, 1 In at 2.14 to 2.16 Å (Te–O–In 126 to 133°) and 2 K at 2.73 to 2.97 Å. O2 has 1 Te at 1.86 Å and 1 In at 2.14 Å (Te–O–In 122°). O4 has 1 Te at 1.85 Å, 1 In at 2.16 Å (Te–O–In 135°) and 2 K at 2.91 and 3.46 Å. The shortest K–Te distance is 3.57 Å and K–In 3.76 Å.", "Formation energy: −1.395 eV per atom, from bcc K (space group Im-3m), tetragonal In (space group I4/mmm), trigonal Te (space group P3_121) and O₂ molecules.", "Magnetism: no moments.", "r²SCAN had relaxed the crystal to 16.28 Å³ per atom.", "Band gap (HSEsol): 4.01 eV, direct, at Γ. On this structure r²SCAN's gap is 3.32 eV, and direct."]}, "run_times": {"this_calculation": ["The learned potential PET-MAD, first guess at the structure, which DFT may not use (40 atoms): 16 s on 4 vCPUs (AMD EPYC).", "r²SCAN single point, 3 runs (40 atoms): from 11 s (18 k-points, spin-polarised) to 18 s (60 k-points) on 16 vCPUs, summing to 40 s.", "r²SCAN single point (40 atoms, 6 k-points): 10 s on 4 vCPUs (AMD EPYC).", "r²SCAN relaxation (40 atoms, 18 k-points, 7 steps): 14 s on 16 vCPUs (AMD EPYC).", "HSEsol relaxation (40 atoms, 6 k-points, 7 steps): 12 min on 16 vCPUs (Intel Xeon).", "r²SCAN single point with band energies (40 atoms, 16 k-points, bands at 42 k-points): 20 s on 16 vCPUs (AMD EPYC).", "r²SCAN single point with band energies (40 atoms, 16 k-points, bands at 4 k-points): 20 s on 4 vCPUs (AMD EPYC).", "HSEsol single point (40 atoms, 18 k-points): 3.4 min on 32 vCPUs (AMD EPYC).", "Together these used 5.3 vCPU-hours."]}}